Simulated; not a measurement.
{"formula": "InCr5S8", "space_group": "C2/m", "property": "relaxed structure and formation energy", "method": {"name": "r²SCAN", "program": "dft", "known_error": "On compounds other than oxides and halides in our tests, it missed measured formation enthalpies by 0.06 eV per atom and volumes by 1.6% on average. Its competing phases and elements may have used any of our builds. Put on one zero, their energies agreed within 0.13 meV per atom in nine of ten, but about one magnetic run in fifty ended in another state."}, "notes": ["The hull is built from a list of measured and predicted phases of these elements, in the same method. Most of those were relaxed by a learned potential and then loosely by DFT, which in a few left the potential's cell as it was.", "In our tests the cohesive energies of 22 transition metals missed by 0.4 eV per atom on average, and a compound carries its elements' errors in proportion.", "A label such as Cr1 counts that element's sites, in the structure's order.", "Its gap is called direct or indirect in the zone of the magnetic cell, which is twice as large as the crystal's primitive cell and folds its bands.", "r²SCAN can choose the wrong magnetic order, or give one to a crystal that really has none."], "caution": "Some of these results are doubtful; see the notes after them.", "values": {"formation_energy_eV_per_atom": -0.984, "energy_above_hull_meV_per_atom": 0, "cohesive_energy_eV_per_atom": 4.09, "band_gap_eV": 1.01, "gap_is_direct": false, "least_direct_gap_eV": 1.28, "density_g_per_cm3": 4.06, "volume_Å3_per_atom": 18.43, "magnetic_order": "antiferromagnetic", "kind_of_order_is_decided_in_this_method": true, "net_moment_μB_per_formula_unit": 0.0, "dimensions_of_bonding": 3, "is_polar": false, "nearest_neighbours_Å": {"Cr–S": 2.36, "In–S": 3.32}, "neighbours": {"In": "10 S (4 at 3.32, 4 at 3.52 and 2 at 3.56 Å) and 2 In at 3.47 Å", "Cr1": "6 S (4 at 2.38 and 2 at 2.41 Å) [CrS₆ octahedron, angles 86 to 94°]", "Cr2 and Cr3": "6 S at 2.36 to 2.51 Å and 1 Cr at 2.96 Å [CrS₆ octahedron, angles 84 to 96°]", "S1": "4 Cr (1 at 2.37, 2 at 2.38 and 1 at 2.43 Å) and 1 In at 3.56 Å", "S2": "5 Cr (1 at 2.43, 2 at 2.49 and 2 at 2.51 Å)", "S3 and S4": "3 Cr at 2.36 to 2.41 Å and 2 In at 3.32 to 3.52 Å"}, "lowest_mixture_of_other_formulas": [{"formula": "Cr3S4", "space_group": "C2/m", "share_of_atoms": 0.5, "formation_energy_eV_per_atom": -1.019, "structure_is_from": "the Materials Project"}, {"formula": "Cr2S3", "space_group": "R-3", "share_of_atoms": 0.357, "formation_energy_eV_per_atom": -1.044, "structure_is_from": "the Materials Project"}, {"formula": "InS", "space_group": "P6_3/mmc", "share_of_atoms": 0.143, "formation_energy_eV_per_atom": -0.707, "structure_is_by_analogy": true}], "energy_above_that_mixture_meV_per_atom": 0}, "structure": {"cell": {"a": 17.769, "b": 3.471, "c": 8.653, "beta": 104.81}, "sites": [["In", "2a", 0, 0, 0], ["Cr", "2d", 0, 0.5, 0.5], ["Cr", "4i", 0.1569, 0, 0.4787], ["Cr", "4i", 0.205, 0, 0.8325], ["S", "4i", 0.0744, 0, 0.6553], ["S", "4i", 0.2618, 0, 0.3453], ["S", "4i", 0.3294, 0, 0.013], ["S", "4i", 0.4147, 0, 0.6758]], "relaxed_in": "r²SCAN", "before_relaxation": {"source": "a guess, made by putting other elements into another crystal's structure, and relaxing or resizing it with learned potentials", "space_group": "C2/m", "cell": {"a": 18.019, "b": 3.483, "c": 8.684, "beta": 105.21}, "sites": [["In", "2a", 0, 0, 0], ["Cr", "2d", 0, 0.5, 0.5], ["Cr", "4i", 0.1581, 0, 0.4708], ["Cr", "4i", 0.2041, 0, 0.8347], ["S", "4i", 0.077, 0, 0.6483], ["S", "4i", 0.263, 0, 0.3454], ["S", "4i", 0.3287, 0, 0.012], ["S", "4i", 0.4161, 0, 0.676]]}}, "notes_on_the_results": {"notes": ["A learned potential took the relaxation's first steps, and DFT finished it. Its relaxation looked for no distortion of lower symmetry, except any that an order of spins or orbitals brings. A separate calculation of its harmonic phonons, in the same method, gave an imaginary mode. That may mean that the crystal would distort at 0 K, but in a metal or a magnet it can also be only an error of that calculation. These values are for the structure as given.", "Through its 10 S, In shares faces with 2 In and 2 Cr, edges with 6 Cr, and corners with 14 Cr. Through its 6 S, Cr1 shares edges with 4 In and 6 Cr, and corners with 4 Cr (Cr–S–Cr 131°). Through its 6 S, Cr2 shares a face with 1 Cr, edges with 1 In and 6 Cr, and corners with 3 In and 4 Cr (Cr–S–Cr 129 to 132°). Through its 6 S, Cr3 shares faces with 1 In and 1 Cr, edges with 4 Cr, and corners with 4 In and 6 Cr (Cr–S–Cr 129 to 132°).", "The formation energy is relative to tetragonal In, antiferromagnetic bcc Cr and orthorhombic S₈.", "The InS in the mixture lies 5 meV per atom below a measured form, which is in space group Pnnm (COD 1540925).", "Another structure of this formula, one from the Materials Project in space group Cm, lies 1 meV per atom below the crystal, which counts as a tie, and has nearly the same volume.", "The relaxed crystal is itself among the listed phases, one built by analogy with a form of TlCr₅S₈.", "Against the structure on which the magnetic orders were first compared, the lowest one's relaxation strains the crystal by up to 1.5% and shifts atoms by up to 0.10 Å.", "Without a U, the gap in r²SCAN of a compound with moments on an open d shell can be several times too narrow."]}, "run_times": {"relaxation_and_ground_state": ["The learned potential PET-OMat, first guess at the structure, which DFT may not use (14 atoms): 7 s on 4 vCPUs (Intel Xeon).", "r²SCAN single point, 13 runs (14 atoms, 60 k-points): from 11 s (light settings) to 24 s (spin-polarised, light settings) on 4 vCPUs (AMD EPYC), summing to 4.0 min.", "r²SCAN single point, 22 runs (spin-polarised): from 8 s to 19 s (both of those: 28 atoms, 30 k-points, light settings) on 16 vCPUs (AMD EPYC), summing to 4.1 min.", "r²SCAN relaxation, 12 runs (spin-polarised): from 12 s (14 atoms, 96 k-points, 2 steps) to 40 s (28 atoms, 96 k-points, 2 steps) on 16 vCPUs (AMD EPYC), summing to 4.9 min.", "r²SCAN single point with band energies, 2 runs (28 atoms, 96 k-points, spin-polarised): 34 s (bands at 34 k-points) and 34 s (bands at 35 k-points) on 16 vCPUs (AMD EPYC).", "Together these used 3.0 vCPU-hours."]}}